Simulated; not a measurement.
{"formula": "Mo4Al3", "space_group": "I4/mmm", "property": "plasma frequency and Fermi velocity", "method": {"name": "r²SCAN", "program": "The DFT code and BoltzTraP2 26.3.1", "known_error": "In our tests on 28 metals, its plasma frequencies missed the measured ones by 13% in the median and were mostly too high, most of all in the magnets Fe and FeSn, at 1.7 and 2.6 times the measured."}, "notes": ["BoltzTraP2 interpolated the bands from 1223 irreducible k-points. The sums over the Fermi surface are at 300 K, without spin–orbit coupling. The plasma frequency is Drude's, unscreened. All electrons are taken to have one mean free path λ, which isn't calculated. Correlations that make electrons heavier are left out.", "These are the figures of the magnetic order that is given, and can change much with that order."], "caution": "The crystal's structure or ground state is in some doubt; see the notes after the results.", "values": {"plasma_frequency_eV": 3.34, "rms_fermi_velocity_1e5_m_per_s": 3.66, "resistivity_times_mean_free_path_1e-16_ohm_m2": 20.2, "lowest_plasma_frequency_eV": 1.98, "highest_plasma_frequency_eV": 3.85, "resistivity_times_mean_free_path_along_best_axis_1e-16_ohm_m2": 15.6, "resistivity_times_mean_free_path_along_worst_axis_1e-16_ohm_m2": 49.6, "spin_polarisation_of_current_percent": 14}, "structure": {"cell": {"a": 3.234, "c": 20.483}, "sites": [["Mo", "4e", 0, 0, 0.1397], ["Mo", "4e", 0, 0, 0.4267], ["Al", "2a", 0, 0, 0], ["Al", "4e", 0, 0, 0.2864]], "relaxed_in": "r²SCAN", "starting_structure": "a calculated one from the Alexandria database"}, "ground_state": {"method": "r²SCAN", "program": "dft", "energy_above_hull_meV_per_atom": 75, "magnetic_order": "ferromagnetic", "kind_of_order_is_decided_in_this_method": false}, "notes_on_the_results": {"notes": ["The plasma frequency is 3.85 eV in the ab plane and 1.98 along c, with a root mean square of 3.34.", "The resistivity times λ is 15.6 × 10⁻¹⁶ Ω m² in the ab plane and 49.6 along c, with a harmonic mean of 20.2.", "The mean plasma frequency is 2.52 eV for the majority spin and 2.19 eV for the minority spin, which add in squares. In these sums the two spins have 0.24 and 0.25 states per eV and atom, with root-mean-square velocities of 3.95 and 3.35 × 10⁵ m/s. With one relaxation time, the current's spin polarisation is 14%, in favour of the majority spin.", "The remaining notes are on the crystal's structure and ground state.", "The magnetic order is undecided, since the lowest states are too close to rank with confidence. DFT often gives a metal weak moments that the real one lacks, so this one's may not be real."]}, "run_times": {"this_property": ["r²SCAN single point with band energies, 8 runs (7 atoms, 1,024 k-points, spin-polarised): from 8 s (bands at 72 k-points) to 16 s (bands at 320 k-points) on 16 vCPUs (AMD EPYC), summing to 98 s.", "BoltzTraP2, band interpolation and Boltzmann transport, 4 runs (7 atoms, 12 bands): from 6 s (72 irreducible k-points) to 14 s (1,223 irreducible k-points) on 4 vCPUs (Intel Xeon), summing to 33 s.", "Together these used 28 vCPU-minutes."]}}